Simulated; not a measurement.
{"property": "hyperfine couplings of a paramagnetic defect, as ESR and ENDOR would see them", "host": "α-Al₂O₃", "formula": "Al2O3", "defect": "C on a site of O next to N on a site of O", "symbol": "C_O–N_O", "charge": 0, "spin_S": "1/2", "method": "Every coupling is calculated by DFT, and not measured, in the plane-wave PAW program VASP 6.6.1 (a patched build), with the tensors as in Szász, Hornos, Marsman and Gali (Phys. Rev. B 88, 075202). Each is under its method's name: the screened hybrid HSE06; DD-PBE0, an unscreened hybrid with a share of 1/ε∞ = 0.322 of exact exchange (with ε∞ from r²SCAN in our DFT code); the meta-GGA r²SCAN; or the GGA PBEsol. With less exact exchange a trapped carrier tends to spread further. The cell has 190 sites, on r²SCAN's lattice from our DFT code, with the Γ point alone, a cutoff of 400 eV and the PAW files Al_GW, C, N and O. The starting structure and the spin came from an earlier search over sites, shapes and spins, in r²SCAN and HSE06 in our DFT code. HSE06 relaxed it at that spin, aiming at forces under 0.05 eV/Å. Each method was then made self-consistent at that one structure and spin, from HSE06's orbitals. The contact term includes VASP's perturbative term for the core's polarisation at C, N and O, which VASP finds with a GGA's potential in every method. It leaves out the frozen core's polarisation at Al. The calculation is scalar-relativistic, with no spin–orbit coupling, and so has no g shift and no orbital term. It has no vibrations either. Nuclear spins, moments and abundances are from EasySpin's table, after Stone (IAEA INDC(NDS)-0658 and 0650).", "lab_check": "For nuclei other than transition-metal guests' own, the method passed its check against 73 measured couplings of 45 centres: HSE06's median error in a coupling's size was 7%, with 65 within 30%. DD-PBE0's was 7%, r²SCAN's 10% and PBEsol's 19%. HSE06's median error in 16 measured quadrupole couplings' sizes was 8%, and 58 of 71 centres had the point group of their source's model. Signs weren't checked, and many of the measured values were read from abstracts or from others' tables. Another 8 measured centres have no finished calculation.", "known_error": "In tests in HSE06 on a few centres, the largest coupling of the atom with the most spin changed by up to 7% in a cell twice as large (5 centres, in SiC, AlN, Si₃N₄ and HfO₂), by up to 3% with a higher cutoff and finer grids (9 centres), and by under 1% when relaxed further (10). In the first two of those tests, weaker couplings changed by up to 11% and 6%. All of those were at the Γ point. For five more centres in smaller cells of InGaZnO₄, In₂O₃ and ZnO, three of them at a mean-value point, the higher cutoff and finer grids changed none by over 4%. In narrower gaps the spin reaches further, and the errors are larger: for Se⁺ in Si, in PBEsol, 512 sites on a mesh changed the nearest Si's coupling by about 20%, and a weaker one by over a factor of two. Each PAW file was tested on a few small radicals or free ions, against all-electron X2C in PySCF in the same functional, with the coupling's operator by our own code. Each isotope below has VASP's error in a for the worst test with s-like spin, and for the worst with pure p or d spin, whose a comes from polarisation alone, where there was such a test. Those errors are percentages of the all-electron HSE06 value, and a positive one lies on the side away from zero. With p or d spin, much of r²SCAN's and PBEsol's difference from HSE06 in a is this error in the core's treatment, so b and the atoms' spins compare the functionals more fairly. The field gradients weren't tested in that way. Quadrupole couplings of B, Zn, Ga, Ge and In may be somewhat off. Searching 61 defects again, with three times the random moves, found a lower state at 7 of their 183 stable charges (4%).", "definitions": "Couplings are for H = S·A·I, with the state's whole spin S, and include the sign of the isotope's magnetic moment. The isotropic part a is the contact term. The axial part b is half of the dipolar principal value of largest size, so an axial tensor has a + 2b along its axis and a − b across it. At g = 2, 28.0 MHz splits a line by 1 mT. Vzz is the electric field gradient's principal value of largest size, and η is |Vxx − Vyy|/|Vzz|. In the methods other than HSE06, b and Vzz are from the principal values whose axes lie nearest to HSE06's. An atom's spin is the net spin, in electrons, of all the space that is nearer to it than to any other atom, so a vacancy's is shared among its neighbours. The parts by angular momentum are those within its PAW sphere, which misses much of a diffuse orbital and can take in some of a neighbour's. Places are in Å from the defect's middle. They and the axes are in the Cartesian frame of the primitive cell below. A small v is a vacancy.", "notes": ["The quadrupole coupling of Al may be somewhat too small, through its PAW file."], "structure_in_HSE06": {"in_words": "One N lies 0.65 Å from a 4-fold site of O, with 1 C at 1.54 Å and 3 Al at 1.84 to 1.95 Å. One C lies 0.60 Å from a 4-fold site of O, with 1 N at 1.54 Å and 4 Al at 1.94 to 2.38 Å. Those two atoms are 1.54 Å apart.", "atoms_as_element_x_y_z_spin": ["N -0.48 0.02 0.60 0.08", "C 0.48 -0.02 -0.60 0.62", "Al 0.25 1.69 0.40 0.02", "Al 0.12 -1.26 1.89 0.02", "Al -0.01 -1.36 -1.91 0.01", "Al -2.21 0.13 -0.29 0.00", "Al 2.46 0.11 -0.12 0.03", "Al -0.04 1.48 -2.37 0.06", "O -1.46 1.56 -1.16 0.04", "O 1.84 -1.20 1.21 0.04", "O -1.70 -1.46 -1.13 0.00"]}, "spin_on_all_atoms_by_element": {"HSE06": {"Al": 0.14, "C": 0.62, "N": 0.08, "O": 0.16}, "DD-PBE0": {"Al": 0.14, "C": 0.64, "N": 0.07, "O": 0.15}, "r²SCAN": {"Al": 0.13, "C": 0.62, "N": 0.08, "O": 0.16}, "PBEsol": {"Al": 0.15, "C": 0.58, "N": 0.09, "O": 0.18}}, "isotopes": {"¹³C": {"I": "1/2", "γ/2π_MHz/T": 10.708, "natural_abundance_percent": 1.07, "tests_on_radicals": {"with s-like spin": {"all_electron_a_in_HSE06_MHz": 288, "VASP's_error_percent": {"HSE06": 1, "r²SCAN": 9, "PBEsol": 5}}, "with pure p spin": {"all_electron_a_in_HSE06_MHz": 83.2, "VASP's_error_percent": {"HSE06": 5, "r²SCAN": 40, "PBEsol": 19}}, "VASP's_error_in_b_in_HSE06_percent": 3}}, "¹⁴N": {"I": "1", "γ/2π_MHz/T": 3.078, "Q_barn": 0.02044, "natural_abundance_percent": 99.632, "tests_on_radicals": {"with s-like spin": {"all_electron_a_in_HSE06_MHz": 127, "VASP's_error_percent": {"HSE06": 2, "r²SCAN": 13, "PBEsol": 5}}, "with pure p spin": {"all_electron_a_in_HSE06_MHz": 26.2, "VASP's_error_percent": {"HSE06": 6, "r²SCAN": 67, "PBEsol": 22}}, "VASP's_error_in_b_in_HSE06_percent": 3}}, "²⁷Al": {"I": "5/2", "γ/2π_MHz/T": 11.103, "Q_barn": 0.1466, "natural_abundance_percent": 100.0, "tests_on_radicals": {"with s-like spin": {"all_electron_a_in_HSE06_MHz": 640, "VASP's_error_percent": {"HSE06": -1, "r²SCAN": -5, "PBEsol": 0}}, "with pure p spin": {"all_electron_a_in_HSE06_MHz": -118, "VASP's_error_percent": {"HSE06": 4, "r²SCAN": 11, "PBEsol": -4}}, "VASP's_error_in_b_in_HSE06_percent": 0}}, "¹⁷O": {"I": "5/2", "γ/2π_MHz/T": -5.774, "Q_barn": -0.0256, "natural_abundance_percent": 0.038, "tests_on_radicals": {"with s-like spin": {"all_electron_a_in_HSE06_MHz": -275, "VASP's_error_percent": {"HSE06": 3, "r²SCAN": 15, "PBEsol": 6}}, "with pure p spin": {"all_electron_a_in_HSE06_MHz": -58.8, "VASP's_error_percent": {"HSE06": 5, "r²SCAN": 69, "PBEsol": 19}}, "VASP's_error_in_b_in_HSE06_percent": 2}}}, "about_the_shells": "No symmetry was imposed on the runs. The approximate point group has those of the crystal's operations that keep the nearby atoms within 0.07 Å (0.2 Å in a flexible network, if its bonds match), and the main spins and their couplings within 15%, in HSE06 or on a mesh if one was run. Spins and tensors are averaged over it, since the supercell and its k-point often have less symmetry than the defect. Where they split like nuclei by more than that, the group found is too low. A shell is the nuclei of one element that lie about as far from the defect's middle and whose principal values match within about 5% of the largest, by symmetry or by chance. Its values are their mean, and its place, neighbours and axis are those of one of them. Only the defect's own atoms, those with the most spin and the most strongly coupled are given, and none that lies nearly as close to the defect's image in the next cell. The values are for one frozen structure, whose spin can be gathered on fewer atoms than ESR finds. A real centre that hops or tunnels between like distortions shows their average, and one on another of the host's sites may differ.", "approximate_point_group": "C1", "shells": [{"nucleus": "¹³C", "count": 1, "role": "the defect's own and the one with the most spin in HSE06", "place_Å": "0.48 -0.02 -0.60", "neighbours": "1 N at 1.54 Å and 3 Al at 1.94 to 2.04 Å", "spin_on_each_atom": {"HSE06": 0.624, "DD-PBE0": 0.635, "r²SCAN": 0.624, "PBEsol": 0.577}, "spin_in_its_sphere_in_HSE06": {"s": 0.018, "p": 0.333}, "isotropic_a_MHz": {"HSE06": 49.4, "DD-PBE0": 52.4, "r²SCAN": 101, "PBEsol": 41.1}, "core's_part_of_a_in_HSE06_MHz": -69.2, "axial_b_MHz": {"HSE06": 61.4, "DD-PBE0": 62.1, "r²SCAN": 63.6, "PBEsol": 56.3}, "principal_values_in_HSE06_MHz": [172, -12.8, -11.3], "axis_of_b_in_HSE06": "-0.51 0.79 -0.35"}, {"nucleus": "¹⁴N", "count": 1, "role": "the defect's own", "place_Å": "-0.48 0.02 0.60", "from_the_nearest_atom_with_the_most_spin_Å": 1.54, "neighbours": "1 C at 1.54 Å and 3 Al at 1.84 to 1.95 Å", "spin_on_each_atom": {"HSE06": 0.079, "DD-PBE0": 0.075, "r²SCAN": 0.079, "PBEsol": 0.092}, "spin_in_its_sphere_in_HSE06": {"s": 0.001, "p": 0.047}, "isotropic_a_MHz": {"HSE06": 0.88, "DD-PBE0": 1.04, "r²SCAN": 5.09, "PBEsol": -0.35}, "core's_part_of_a_in_HSE06_MHz": -3.87, "axial_b_MHz": {"HSE06": 4.86, "DD-PBE0": 4.75, "r²SCAN": 4.7, "PBEsol": 5.22}, "principal_values_in_HSE06_MHz": [10.6, -4.3, -3.67], "axis_of_b_in_HSE06": "-0.30 0.87 -0.38", "quadrupole_coupling_eQVzz/h_MHz": {"HSE06": 4.13, "DD-PBE0": 4.18, "r²SCAN": 4.26, "PBEsol": 3.87}, "η_in_HSE06": 0.51}, {"nucleus": "²⁷Al", "count": 1, "place_Å": "0.13 -1.26 1.89", "from_the_nearest_atom_with_the_most_spin_Å": 2.81, "neighbours": "5 O at 1.84 to 2.01 Å and 1 N at 1.92 Å", "spin_on_each_atom": {"HSE06": 0.018, "DD-PBE0": 0.017, "r²SCAN": 0.018, "PBEsol": 0.02}, "spin_in_its_sphere_in_HSE06": {"s": 0.007, "p": 0.008, "d": 0.002}, "isotropic_a_MHz": {"HSE06": 62.6, "DD-PBE0": 60.9, "r²SCAN": 64.7, "PBEsol": 70.8}, "axial_b_MHz": {"HSE06": 3.88, "DD-PBE0": 3.8, "r²SCAN": 3.87, "PBEsol": 4.21}, "principal_values_in_HSE06_MHz": [70.3, 59.1, 58.3], "axis_of_b_in_HSE06": "-0.36 0.67 -0.65", "quadrupole_coupling_eQVzz/h_MHz": {"HSE06": 4.52, "DD-PBE0": 4.6, "r²SCAN": 4.37, "PBEsol": 4.26}, "η_in_HSE06": 0.94}, {"nucleus": "²⁷Al", "count": 1, "place_Å": "2.46 0.11 -0.12", "from_the_nearest_atom_with_the_most_spin_Å": 2.04, "neighbours": "5 O at 1.87 to 2.00 Å and 1 C at 2.04 Å", "spin_on_each_atom": {"HSE06": 0.028, "DD-PBE0": 0.028, "r²SCAN": 0.026, "PBEsol": 0.028}, "spin_in_its_sphere_in_HSE06": {"s": 0.005, "p": 0.009, "d": 0.006}, "isotropic_a_MHz": {"HSE06": 41.3, "DD-PBE0": 41.6, "r²SCAN": 38.8, "PBEsol": 41.6}, "axial_b_MHz": {"HSE06": 6.21, "DD-PBE0": 6.32, "r²SCAN": 6.04, "PBEsol": 5.74}, "principal_values_in_HSE06_MHz": [53.7, 35.5, 34.6], "axis_of_b_in_HSE06": "0.92 0.27 0.28", "quadrupole_coupling_eQVzz/h_MHz": {"HSE06": -6.82, "DD-PBE0": -6.86, "r²SCAN": -6.66, "PBEsol": -6.71}, "η_in_HSE06": 0.57}, {"nucleus": "²⁷Al", "count": 1, "place_Å": "-0.04 1.48 -2.37", "from_the_nearest_atom_with_the_most_spin_Å": 2.38, "neighbours": "5 O at 1.85 to 2.06 Å", "spin_on_each_atom": {"HSE06": 0.056, "DD-PBE0": 0.056, "r²SCAN": 0.054, "PBEsol": 0.054}, "spin_in_its_sphere_in_HSE06": {"s": 0.004, "p": 0.014, "d": 0.009}, "isotropic_a_MHz": {"HSE06": 38.0, "DD-PBE0": 36.9, "r²SCAN": 38.9, "PBEsol": 46.5}, "axial_b_MHz": {"HSE06": 7.39, "DD-PBE0": 7.44, "r²SCAN": 7.23, "PBEsol": 7.09}, "principal_values_in_HSE06_MHz": [52.8, 30.7, 30.6], "axis_of_b_in_HSE06": "0.41 -0.61 0.67", "quadrupole_coupling_eQVzz/h_MHz": {"HSE06": -6.22, "DD-PBE0": -6.3, "r²SCAN": -5.93, "PBEsol": -5.82}, "η_in_HSE06": 0.74}, {"nucleus": "²⁷Al", "count": 1, "place_Å": "-0.01 -1.36 -1.91", "from_the_nearest_atom_with_the_most_spin_Å": 1.94, "neighbours": "5 O at 1.86 to 2.02 Å and 1 C at 1.94 Å", "spin_on_each_atom": {"HSE06": 0.005, "DD-PBE0": 0.005, "r²SCAN": 0.002, "PBEsol": 0.007}, "spin_in_its_sphere_in_HSE06": {"s": -0.003, "p": -0.002, "d": 0.003}, "isotropic_a_MHz": {"HSE06": -28.6, "DD-PBE0": -30.5, "r²SCAN": -32.5, "PBEsol": -22.6}, "axial_b_MHz": {"HSE06": 1.58, "DD-PBE0": 1.58, "r²SCAN": 1.44, "PBEsol": 1.59}, "principal_values_in_HSE06_MHz": [-30.8, -29.6, -25.5], "axis_of_b_in_HSE06": "0.50 0.11 0.86", "quadrupole_coupling_eQVzz/h_MHz": {"HSE06": -13.2, "DD-PBE0": -13.3, "r²SCAN": -12.9, "PBEsol": -12.7}, "η_in_HSE06": 0.31}, {"nucleus": "¹⁷O", "count": 1, "place_Å": "-1.46 1.56 -1.16", "from_the_nearest_atom_with_the_most_spin_Å": 2.56, "neighbours": "3 Al at 1.79 to 1.86 Å", "spin_on_each_atom": {"HSE06": 0.042, "DD-PBE0": 0.042, "r²SCAN": 0.043, "PBEsol": 0.045}, "spin_in_its_sphere_in_HSE06": {"s": 0.002, "p": 0.031}, "isotropic_a_MHz": {"HSE06": -14.3, "DD-PBE0": -15.2, "r²SCAN": -17.6, "PBEsol": -11.1}, "core's_part_of_a_in_HSE06_MHz": 5.15, "axial_b_MHz": {"HSE06": -6.83, "DD-PBE0": -6.78, "r²SCAN": -7.1, "PBEsol": -6.97}, "principal_values_in_HSE06_MHz": [-28.0, -7.64, -7.38], "axis_of_b_in_HSE06": "0.89 -0.40 -0.23", "quadrupole_coupling_eQVzz/h_MHz": {"HSE06": 1.96, "DD-PBE0": 1.97, "r²SCAN": 1.85, "PBEsol": 1.79}, "η_in_HSE06": 0.46}, {"nucleus": "¹⁷O", "count": 1, "place_Å": "1.84 -1.20 1.21", "from_the_nearest_atom_with_the_most_spin_Å": 2.55, "neighbours": "4 Al at 1.83 to 1.97 Å", "spin_on_each_atom": {"HSE06": 0.037, "DD-PBE0": 0.036, "r²SCAN": 0.04, "PBEsol": 0.043}, "spin_in_its_sphere_in_HSE06": {"s": 0.002, "p": 0.029}, "isotropic_a_MHz": {"HSE06": -11.8, "DD-PBE0": -12.5, "r²SCAN": -13.9, "PBEsol": -8.79}, "core's_part_of_a_in_HSE06_MHz": 5.01, "axial_b_MHz": {"HSE06": -6.49, "DD-PBE0": -6.38, "r²SCAN": -7.0, "PBEsol": -6.97}, "principal_values_in_HSE06_MHz": [-24.7, -5.31, -5.22], "axis_of_b_in_HSE06": "0.24 -0.43 0.87", "quadrupole_coupling_eQVzz/h_MHz": {"HSE06": 2.93, "DD-PBE0": 2.95, "r²SCAN": 2.84, "PBEsol": 2.72}, "η_in_HSE06": 0.4}], "agreement_between_methods": {"about": "Each is against HSE06. The overlap is 1 − Σ|s − s′|/Σ(|s| + |s′|) over all atoms, and is 1 where their spins are the same. The counts and the mean are over the shells above that have a principal value of 5 MHz or more in HSE06, and the mean is of the changes' sizes, in the principal value whose axis lies nearest to that of HSE06's largest.", "DD-PBE0": {"overlap_of_the_atoms'_spins": 0.99, "shells_with_the_same_sign_of_a": "8 of 8", "same_strongest_shell": true, "mean_change_in_the_largest_principal_value_percent": 2}, "r²SCAN": {"overlap_of_the_atoms'_spins": 0.99, "shells_with_the_same_sign_of_a": "8 of 8", "same_strongest_shell": true, "mean_change_in_the_largest_principal_value_percent": 15}, "PBEsol": {"overlap_of_the_atoms'_spins": 0.95, "shells_with_the_same_sign_of_a": "7 of 8", "same_strongest_shell": true, "mean_change_in_the_largest_principal_value_percent": 10}}, "host_crystal": {"space_group": "R-3c", "primitive_cell_Å": ["-4.7596 0.0000 0.0000", "2.3798 -4.1219 0.0000", "-2.3798 1.3740 4.3321"], "supercell_matrix": [[-2, -3, -1], [0, 2, -1], [3, 0, -1]], "nearest_image_Å": 12.7}, "run_times": ["a rough start in PBEsol or PBEsol+U, an HSE06 relaxation, and the couplings in HSE06 and then in the three other methods, in VASP (190 atoms): 3,660 s on 16 vCPUs (AMD EPYC)."]}